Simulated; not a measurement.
{"formula": "Eu2Ir2GeC", "space_group": "Immm", "property": "band gap", "method": {"name": "HSE06, without phonons or spin–orbit coupling", "program": "dft", "known_error": "In our tests HSE06 closed several narrow gaps, of up to 0.3 eV, and an optical one of 0.75 eV. A zero can also be false where the real crystal has a lower symmetry."}, "notes": ["The remaining notes are on the crystal's structure and ground state.", "r²SCAN puts Eu's filled 4f levels too high, which narrows the gap of a compound of divalent Eu or closes it, and its volume can be 5% too small. It also binds trivalent Eu too weakly, by about 0.6 eV for each Eu atom beyond its usual error, in our test against measurement.", "r²SCAN can choose the wrong magnetic order in a metal."], "caution": "The crystal's structure or ground state is in some doubt; see the notes after the results.", "values": {"band_gap_eV": 0.0}, "structure": {"cell": {"a": 4.107, "b": 6.543, "c": 9.241}, "sites": [["Eu", "4i", 0, 0, 0.3091], ["Ir", "4g", 0, 0.2147, 0], ["Ge", "2b", 0, 0.5, 0.5], ["C", "2d", 0.5, 0, 0.5]], "relaxed_in": "r²SCAN", "starting_structure": "a calculated one, made by putting other elements into a structure from the Materials Project or the Crystallography Open Database and relaxing it with the learned potential PET-OMat"}, "ground_state": {"method": "r²SCAN", "program": "dft", "energy_above_hull_meV_per_atom": 0, "band_gap_eV": 0.0, "band_gap_with_spin_orbit_eV": 0.0, "magnetic_order": "ferromagnetic"}, "notes_on_the_results": {"notes": ["Neither spin has a gap at the Fermi level in HSE06.", "The remaining notes are on the crystal's structure and ground state.", "Spin–orbit coupling takes the ground state's density of states at the Fermi level from 0.59 to 1.29 per eV per atom. So large a change may come from a sharp peak, and is then unreliable."]}, "run_times": {"this_property": ["HSE06 single point with band energies, 2 runs (6 atoms, 135 k-points, bands at 7 k-points, spin-polarised): 51 to 73 s each on 16 vCPUs (Intel Xeon).", "PBEsol+U single point, 2 runs (6 atoms, 32 k-points, spin-polarised): 5 to 6 s each on 4 vCPUs (Intel Xeon).", "PBEsol+U search for the lowest filling of the orbitals (6 atoms, 32 k-points, spin-polarised, light settings): 15 s on 4 vCPUs (Intel Xeon).", "Together these used 35 vCPU-minutes."]}}